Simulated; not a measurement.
{"formula": "CdInAsS", "space_group": "R3m", "property": "point defect", "of": {"defect": "As on S's site"}, "method": {"name": "r²SCAN+rVV10 supercell at one k-point, searched from several starting structures in PBEsol, corrected for its size, and set against HSE06's band edges", "program": "VASP 6.6.1, with our DFT code for the band edges and the permittivity, and pydefect 0.10.1 for the correction"}, "notes": ["Charges from +1 to −1 were calculated, in a supercell of 48 atoms whose images lie 11.2 Å apart. There, at one mean-value k-point, away from Γ, VASP relaxed ten defect structures with PBEsol, and then, with r²SCAN+rVV10, the best at each charge that the defect held. A relaxation stops, often at its first step in the second functional, once it is predicted to gain under 4 meV more in the first or 8 meV in the second, and that gain is counted. One that runs out of steps may have up to 50 meV left. The size correction (after Kumagai and Oba) uses a static permittivity of 11.4 to 12.4 by axis.", "Only the nearest neighbours are listed, so longer bonds may be left out."], "caution": "The crystal's structure or ground state is in some doubt; see the notes after the results.", "structure": {"cell": {"a": 4.232, "c": 20.628}, "sites": [["Cd", "3a", 0, 0, 0], ["In", "3a", 0, 0, 0.4981], ["As", "3a", 0, 0, 0.8733], ["S", "3a", 0, 0, 0.3753]], "relaxed_in": "r²SCAN+rVV10", "starting_structure": "a calculated one, made by putting other elements into a structure from the Materials Project or the Crystallography Open Database and relaxing it with the learned potential PET-OMat"}, "values": {"host_band_gap_eV": 0.91, "stable_charges": [0, -1], "transition_levels": [{"charges": "0/-1", "above_valence_band_eV": 0.04, "below_conduction_band_eV": 0.88, "kind": "shallow acceptor"}], "formation_energy_with_fermi_level_at_valence_band_top_eV": {"+1": 1.6, "0": 0.8, "-1": 0.84}, "formation_energy_with_fermi_level_in_mid_gap_eV": 0.38, "growth_for_these_energies": {"favours_the_defect": "most", "chemical_potentials_from_elements_at_0_K_eV": {"As": -0.1, "S": -1.38}, "in_equilibrium_with": ["the phases into which the crystal would decompose, in its place", "solid CdS from the Materials Project", "solid CdAs from the Materials Project"]}, "opposite_growth": {"chemical_potentials_from_elements_at_0_K_eV": {"As": -0.65, "S": -1.34}, "in_equilibrium_with": ["the phases into which the crystal would decompose, in its place", "solid InAs from the Materials Project", "solid InS from the Materials Project"], "adds_to_formation_energy_eV": 0.59}}, "ground_state": {"method": "r²SCAN+rVV10", "program": "our DFT code", "energy_above_hull_meV_per_atom": 20, "magnetic_order": "none"}, "notes_on_the_results": {"notes": ["Aligned by the mean electrostatic potential, HSE06's valence-band top lies 0.19 eV below r²SCAN+rVV10's, and its conduction-band bottom 0.21 eV above r²SCAN+rVV10's, whose gap is 0.52 eV with the supercell's settings. Unless it is said below, a deep level stays put while those edges move, so its depth changes by that edge's shift.", "The level (0/−1) is shallow: no deeper state of its hole was found by a search that began in PBEsol, and a hydrogen-like model with a calculated band mass of 0.38 free-electron masses binds it by roughly 0.036 eV. No positive state was found to be stable in the gap (though the crossing (+1/−1) lies only 0.38 eV inside the valence band).", "At a charge of −1, it has 1 In at 2.54 Å and 3 Cd at 2.58 Å, where S had 1 In at 2.53 Å and 3 Cd at 2.59 Å.", "At a charge of +1 it or the atoms near it can rearrange, but the best such structure that was found misses being stable by 0.80 eV where it comes nearest: it has 1 S at 2.37 Å, 2 Cd at 2.61 to 2.65 Å and 1 In at 2.61 Å, where S had 1 In at 2.53 Å and 3 Cd at 2.59 Å (of which 1 Cd is now 3.97 Å away), and lies 0.9 Å off the site, and one S atom has moved 1.0 Å towards the defect's site.", "These energies put the crystal 20 meV per atom above its competing phases of other formulas, which is within the functional's error, so it is taken as level with them, which narrows the chemical potentials' range or fixes them.", "With the Fermi level less than 0.08 eV below the conduction-band bottom its energy is below zero, so it would form until it had pushed the Fermi level back.", "The remaining notes are on the crystal's structure and ground state.", "At its size, the gap in r²SCAN+rVV10 is typically 20 to 40% too narrow, by our tests, and can be under half the real one."], "on_the_method": {"known_error": "This sort of defect wasn't checked systematically, but donors' levels deeper than 0.1 eV were 0.4 eV from measured ones on average, and anion vacancies' 0.6 eV; formation energies were 0.5 eV off for Schottky and Frenkel pairs, nearly all in halides, and a like calculation of neutral oxygen vacancies was 0.8 eV off."}}, "run_times": {"this_property": ["Our DFT code, r²SCAN single point, 2 runs (4 atoms): 3 s (108 k-points) and 4 s (392 k-points) on 4 vCPUs.", "Our DFT code, r²SCAN single point with band energies, 4 runs (4 atoms, 242 k-points): from 5 s (bands at 19 k-points) to 9 s (bands at 150 k-points) on 4 vCPUs (Intel Xeon), summing to 28 s.", "Our DFT code, HSE06 single point with band energies (4 atoms, 196 k-points, bands at 1 k-point): 35 s on 16 vCPUs (AMD EPYC).", "Our DFT code, r²SCAN single point with band energies (4 atoms, 196 k-points, bands at 4 k-points): 7 s on 4 vCPUs (AMD EPYC).", "Our DFT code, r²SCAN DFPT Γ-point phonons, permittivity and Born charges with their ground state (4 atoms, 392 k-points, further k-points of its own for the field's response): 40 s on 16 vCPUs (AMD EPYC).", "pydefect, finite-size charge corrections, 9 runs: 2 to 3 s each on 4 vCPUs (AMD EPYC), summing to 20 s.", "Its runs, timed or not, include those on the perfect crystal, and any on an element, but not those behind its hull of competing phases."]}}